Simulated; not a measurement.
{"formula": "K3SeF7", "space_group": "P4/mbm", "property": "orbital make-up of the electronic states", "method": {"name": "r²SCAN, with Löwdin's projections of the states", "program": "our DFT code", "known_error": "In our tests on 61 crystals, our DFT code and VASP agreed within 0.05 eV on a centre and 1 point on a share nine times in ten, but another choice of orbitals often changes a share by 10 to 60% of itself, and typically moves a centre by 0.1 eV, or by 0.3 for an early metal's d and 0.7 for a metal's p."}, "notes": ["Our DFT code projects the states on free atoms' orbitals, made orthogonal by Löwdin's method, and our own script averages over energy, so counts and shares are approximate.", "A shell's centre is the mean energy of the middle 80% of its filled states, over all its element's atoms, and its marks are the means around their 10% and 90% points. Its count includes its share of the bonds, so a formally empty shell has one too.", "What a shell has below the lowest energy that is counted, as in the 2s bands of N, O and F, is left out, so its count can be short.", "Energies are from the valence-band top, and states are counted down to −12 eV, or −17 for K 3p. A shell may have gaps between its marks, so its centre is a mean and needn't be a level. Weight in a distant band can pull a mark far out, and the centre too.", "The shares of the highest filled and the lowest empty state are means over any states that are degenerate with them. Those within 0.3 eV can differ, since a flatter band nearby can outweigh that state.", "The rest of the states lies in shells that aren't named, such as most elements' outer s, or in no orbital, as between the atoms. Most metals' empty p shells aren't projected on, so their neighbours' counts and shares take in part of that weight.", "These states are calculated without spin–orbit coupling, which would split Se 4p.", "The remaining notes are on the crystal's structure and ground state.", "The gap of a halide in r²SCAN is typically 25 to 35% too narrow, by our tests."], "structure": {"cell": {"a": 7.893, "c": 5.766}, "sites": [["K", "2a", 0, 0, 0], ["K", "4h", 0.1876, 0.6876, 0.5], ["Se", "2d", 0, 0.5, 0], ["F", "2b", 0, 0, 0.5], ["F", "4g", 0.1735, 0.6735, 0], ["F", "8k", 0.3823, 0.8823, 0.2469]], "relaxed_in": "r²SCAN", "starting_structure": "a calculated one from the Alexandria database"}, "values": {"filled_shells": {"K 3p": {"electrons_per_atom": 6.0, "centre_eV": -11.09, "lower_mark_eV": -11.6, "upper_mark_eV": -10.8}, "Se 4p": {"electrons_per_atom": 1.7, "centre_eV": -6.5, "lower_mark_eV": -6.6, "upper_mark_eV": -6.3}, "F 2p": {"electrons_per_atom": 5.6, "centre_eV": -3.05, "lower_mark_eV": -5.5, "upper_mark_eV": -0.5}}, "shares_within_0.3_eV_of_the_valence_band_top_percent": {"F 2p": 76, "the rest": 24}, "shares_within_0.3_eV_of_the_conduction_band_bottom_percent": {"Se 4p": 61, "F 2p": 30, "the rest": 9}, "shares_of_the_highest_filled_state_percent": {"F 2p": 75, "the rest": 25}, "shares_of_the_lowest_empty_state_percent": {"Se 4p": 60, "F 2p": 28, "the rest": 12}}, "ground_state": {"method": "r²SCAN", "program": "our DFT code", "energy_above_hull_meV_per_atom": 35, "magnetic_order": "none"}, "notes_on_the_results": {"notes": ["The highest energy at which K 3p holds most of the states is −10.74 eV, and the next band begins 4.00 eV above that."]}, "run_times": {"this_property": ["Our DFT code, r²SCAN single point with density of states (22 atoms, 80 k-points, 490-point k-mesh for the density of states): 34 s on 16 vCPUs (Intel Xeon)."]}}